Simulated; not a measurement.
{"material": "amorphous SiO₂/largely crystalline HfO₂ with an oxide layer of 75% Be and 25% In", "family": "dipole layers between amorphous silica and largely crystalline hafnia", "design": {"dopant": "In", "codopant": "Be", "share": 75}, "added_cations_1e14_per_cm2": {"Be": 5.44, "In": 1.81}, "method": "Learned potentials made this structure. NEP89 quenched the two films, and PET-MAD relaxed them, and then, with every mass set to 25 u, melted the middle of the stack at 5000 K, held it at 3200 K for 4.5 ps, cooled it to 1400 K in 9 ps and then to 100 K, and relaxed it. r²SCAN at 500 eV (PAW, Γ point, dipole correction) then relaxed it for up to 12 steps, towards 0.12 eV/Å. Atoms tagged 0 stayed where the potentials put them, and those tagged 2 moved as one body. The undoped stacks' and crystalline oxides' values were calculated beforehand in the DFT code, with the same PAW files. A threshold shift is the vacuum step of a blank, which is the same stack with a layer of HfO₂, less this stack's.", "check_against_measurements": "This method missed its check: for six elements, differences between mean shifts were 0.32 V off, where 0.25 was allowed and predicting no change gives 0.44. That supports a large change's direction, and not its size. The other quantities are unchecked. No measured shift was compared for Be. No measured shift was compared for In.", "limits": "There is no silicon channel, gate metal or fixed charge, and the layer was put at the interface by hand. The potentials have no explicit long-range electrostatics. PET-MAD's energies favour large dipoles more than r²SCAN's do, so it probably exaggerates differences between layers. The slab's free faces can set its gap. The melt's height is fixed by an assumed volume for each oxide, which the added thickness mostly repeats.", "note": "This is one small glass. Its step scatters from glass to glass by 0.6 to 1.2 V, depending on the layer, so only the mean of many is a prediction. A state's shares are as the DFT code divides it among the atoms, and another division would give other shares.", "zero_of_the_shifts": "The blank only adds HfO₂ to HfO₂, which should shift nothing, yet its vacuum step lies 0.26 ± 0.05 V from that of the stack with no layer, for an unknown cause. So the zero of these shifts is unsure by about that much, and those from the blank were mostly more negative than the measured ones.", "threshold_shift_of_all_cells_V": {"mean": 0.143, "standard_error": 0.076, "cells": 128, "mean_from_the_stack_with_no_layer": 0.407}, "r2SCAN": {"vacuum_step_hafnia_less_silica_eV": -1.619, "slab_gap_eV": 3.925, "highest_filled_state_shares": {"O": 0.94, "Si": 0.01, "Hf": 0.05, "Be": 0.01, "In": 0.0}, "lowest_empty_state_shares": {"O": 0.55, "Si": 0.04, "Hf": 0.07, "Be": 0.02, "In": 0.32}, "threshold_shift_V": -0.276, "largest_force_left_eV_per_angstrom": 0.042, "dopants": {"Be": {"effective_coordination_number": 3.25, "oxygen_bond_angstrom": 1.597, "share_of_its_oxygens_on_Si": 0.61, "share_of_its_oxygens_on_Hf": 0.67}, "In": {"effective_coordination_number": 4.19, "oxygen_bond_angstrom": 2.072, "share_of_its_oxygens_on_Si": 0.78, "share_of_its_oxygens_on_Hf": 0.56}}, "Si_O_Si_bridges": 38, "oxygens_on_one_Si": 20, "O_O_bonds": 0}, "structure_from_the_learned_potentials": {"cell_angstrom": [10.5, 10.5, 28.0], "elements": "O O O O Si Si O Si Si Si Si O O Si O O O O Si O O O Si O O O Si Si O Si Si Si Si O O O O Si O O O Si O Si O O O O Si O O O O O O Si Si O Si O O O O O Si O O O O Si O O Hf O O O O O O O O O O O O O O Hf O Hf O Hf O O Hf O O O O O Hf Hf O Hf O O O O O Hf O Hf Hf Hf O Hf O Hf O Hf O O O O O O Hf Hf Hf O Hf O O O Hf Hf Hf O O O O Hf Hf O O Be O O O O Be O O Be In Be In O Be Be O", "tags": "11100110101111110100100100100100010101110111101110000011010011101010010111211112112221122211221212112121222222211222121212121112221211212112111211111111111111111", "positions_angstrom": [[1.816, 3.239, 10.54], [0.942, 9.272, 12.26], [9.335, 3.601, 14.815], [1.158, 9.436, 7.309], [10.282, 9.322, 8.115], [5.882, 1.262, 15.168], [3.113, 1.749, 12.405], [3.871, 9.848, 6.623], [9.632, 1.052, 12.632], [7.702, 5.45, 6.574], [3.727, 0.229, 9.53], [5.104, 8.335, 13.158], [10.167, 5.616, 13.234], [9.969, 5.061, 14.781], [2.003, 4.43, 13.2], [7.175, 0.887, 10.484], [6.388, 6.367, 6.375], [1.318, 5.777, 11.091], [8.786, 3.986, 8.968], [4.925, 8.612, 6.453], [10.243, 4.503, 9.409], [4.45, 1.598, 8.944], [5.206, 7.167, 7.136], [9.711, 7.582, 11.145], [5.641, 7.363, 8.701], [8.546, 9.056, 5.535], [1.239, 5.74, 12.709], [4.771, 2.083, 7.431], [7.656, 3.997, 5.84], [1.269, 4.63, 9.945], [1.164, 9.407, 5.697], [3.706, 4.853, 8.031], [9.131, 0.048, 5.938], [4.764, 4.969, 9.277], [3.899, 6.18, 7.096], [7.941, 3.434, 10.238], [9.299, 10.493, 7.568], [7.282, 2.306, 11.228], [6.767, 8.801, 11.196], [2.758, 0.215, 16.942], [9.624, 7.906, 7.654], [10.25, 9.059, 11.188], [1.824, 7.134, 13.398], [6.22, 7.725, 14.257], [4.428, 9.884, 10.781], [0.422, 7.996, 5.289], [2.316, 0.713, 10.152], [4.563, 7.204, 10.939], [5.472, 6.283, 9.921], [3.931, 3.467, 7.199], [6.352, 2.299, 7.299], [4.395, 0.877, 6.388], [0.125, 0.099, 5.231], [2.744, 9.601, 5.438], [6.559, 2.641, 15.74], [1.934, 1.822, 11.262], [9.46, 7.758, 6.019], [6.776, 5.83, 10.724], [7.792, 2.586, 6.645], [8.871, 6.288, 5.799], [5.879, 2.637, 11.944], [0.277, 8.795, 14.942], [8.458, 2.121, 12.41], [8.246, 1.367, 5.656], [5.162, 8.604, 11.497], [8.867, 2.793, 7.857], [0.502, 1.475, 11.912], [2.251, 5.004, 8.73], [7.91, 5.144, 8.18], [1.354, 8.651, 13.705], [3.472, 9.816, 8.211], [0.062, 9.52, 9.684], [2.463, 3.728, 15.013], [6.035, 6.277, 15.044], [1.462, 9.498, 22.766], [0.966, 5.134, 15.481], [8.498, 8.076, 16.857], [5.993, 8.758, 15.501], [5.585, 4.826, 17.049], [6.704, 6.0, 22.768], [3.108, 9.497, 19.176], [2.957, 4.273, 16.987], [1.776, 7.748, 20.949], [9.52, 9.503, 22.716], [9.516, 6.007, 22.723], [5.281, 0.413, 16.463], [8.712, 2.498, 19.179], [5.557, 0.75, 22.337], [4.307, 4.257, 20.756], [8.149, 6.004, 21.247], [5.502, 9.704, 18.666], [4.278, 7.886, 18.648], [4.307, 0.75, 20.751], [7.032, 4.252, 20.953], [7.339, 6.098, 16.928], [7.031, 0.752, 20.952], [3.267, 5.998, 19.008], [4.263, 6.01, 22.714], [8.356, 6.195, 18.845], [2.032, 1.746, 14.905], [5.561, 4.252, 22.34], [4.124, 0.745, 18.469], [7.031, 7.752, 20.955], [4.183, 4.041, 18.534], [1.78, 0.75, 20.949], [9.559, 0.752, 20.762], [9.518, 2.502, 22.718], [6.706, 9.502, 22.769], [1.777, 4.254, 20.943], [2.895, 9.5, 21.233], [4.264, 9.503, 22.706], [9.396, 0.679, 18.549], [0.982, 0.172, 16.036], [0.314, 0.75, 22.344], [9.558, 4.254, 20.764], [5.556, 7.751, 22.341], [7.926, 4.146, 17.292], [0.315, 4.251, 22.344], [3.36, 7.68, 16.883], [0.312, 7.749, 22.347], [8.346, 9.45, 19.09], [1.461, 5.997, 22.767], [7.684, 7.707, 13.645], [1.461, 2.504, 22.76], [9.039, 6.156, 15.546], [4.651, 1.279, 14.088], [8.6, 1.877, 15.466], [2.897, 6.002, 21.235], [8.147, 9.502, 21.245], [4.264, 2.502, 22.705], [9.421, 4.352, 18.701], [6.705, 2.501, 22.764], [0.207, 9.757, 17.884], [10.24, 1.53, 16.765], [8.149, 2.501, 21.243], [9.824, 7.838, 18.585], [2.896, 2.503, 21.231], [3.082, 2.426, 19.113], [5.491, 2.537, 18.214], [9.559, 7.749, 20.763], [0.389, 6.15, 19.147], [1.55, 5.74, 17.546], [6.92, 9.398, 17.311], [4.306, 7.75, 20.753], [9.097, 10.139, 11.806], [4.701, 2.071, 12.655], [2.517, 9.754, 14.247], [0.388, 7.277, 16.952], [6.118, 7.42, 17.878], [7.955, 0.634, 17.138], [6.451, 3.366, 17.164], [7.221, 0.643, 14.531], [9.891, 0.818, 14.217], [3.005, 1.05, 13.883], [3.93, 9.288, 15.749], [9.798, 7.634, 15.865], [7.957, 6.979, 11.797], [0.51, 4.035, 17.744], [5.16, 5.04, 15.491], [7.562, 10.121, 11.109], [4.297, 4.148, 14.688]]}, "structure_after_r2SCAN": {"cell_angstrom": [10.5, 10.5, 28.0], "elements": "O O O O Si Si O Si Si Si Si O O Si O O O O Si O O O Si O O O Si Si O Si Si Si Si O O O O Si O O O Si O Si O O O O Si O O O O O O Si Si O Si O O O O O Si O O O O Si O O Hf O O O O O O O O O O O O O O Hf O Hf O Hf O O Hf O O O O O Hf Hf O Hf O O O O O Hf O Hf Hf Hf O Hf O Hf O Hf O O O O O O Hf Hf Hf O Hf O O O Hf Hf Hf O O O O Hf Hf O O Be O O O O Be O O Be In Be In O Be Be O", "tags": "11100110101111110100100100100100010101110111101110000011010011101010010111211112112221122211221212112121222222211222121212121112221211212112111211111111111111111", "positions_angstrom": [[1.78, 3.337, 10.552], [0.882, 9.411, 12.183], [9.265, 3.791, 14.696], [1.158, 9.436, 7.309], [10.282, 9.322, 8.115], [5.803, 1.44, 15.084], [3.044, 1.839, 12.329], [3.871, 9.848, 6.623], [9.562, 1.148, 12.573], [7.702, 5.45, 6.574], [3.674, 0.264, 9.505], [5.003, 8.466, 13.087], [10.074, 5.814, 13.13], [9.885, 5.257, 14.683], [1.89, 4.588, 13.111], [7.064, 0.956, 10.507], [6.388, 6.367, 6.375], [1.264, 5.921, 11.001], [8.786, 3.986, 8.968], [4.925, 8.612, 6.453], [10.228, 4.527, 9.396], [4.45, 1.598, 8.944], [5.206, 7.167, 7.136], [9.623, 7.69, 11.119], [5.641, 7.363, 8.701], [8.546, 9.056, 5.535], [1.16, 5.913, 12.614], [4.771, 2.083, 7.431], [7.656, 3.997, 5.84], [1.24, 4.707, 9.925], [1.164, 9.407, 5.697], [3.706, 4.853, 8.031], [9.131, 0.048, 5.938], [4.763, 4.976, 9.277], [3.899, 6.18, 7.096], [7.925, 3.462, 10.227], [9.299, 10.493, 7.568], [7.201, 2.385, 11.216], [6.706, 8.85, 11.137], [2.661, 0.423, 16.81], [9.624, 7.906, 7.654], [10.172, 9.156, 11.152], [1.767, 7.291, 13.313], [6.124, 7.914, 14.182], [4.338, 9.929, 10.762], [0.422, 7.996, 5.289], [2.254, 0.795, 10.076], [4.52, 7.235, 10.911], [5.455, 6.298, 9.929], [3.931, 3.467, 7.199], [6.352, 2.299, 7.299], [4.395, 0.877, 6.388], [0.125, 0.099, 5.231], [2.744, 9.601, 5.438], [6.477, 2.84, 15.61], [1.865, 1.892, 11.194], [9.46, 7.758, 6.019], [6.742, 5.856, 10.767], [7.792, 2.586, 6.645], [8.871, 6.288, 5.799], [5.806, 2.78, 11.905], [0.181, 8.955, 14.821], [8.37, 2.207, 12.415], [8.246, 1.367, 5.656], [5.102, 8.656, 11.432], [8.867, 2.793, 7.857], [0.42, 1.565, 11.832], [2.251, 5.004, 8.73], [7.91, 5.144, 8.18], [1.288, 8.804, 13.624], [3.472, 9.816, 8.211], [0.049, 9.589, 9.666], [2.373, 3.916, 14.914], [5.939, 6.454, 14.928], [1.374, 9.742, 22.628], [0.88, 5.355, 15.363], [8.382, 8.294, 16.716], [5.87, 8.947, 15.418], [5.494, 5.022, 16.913], [6.617, 6.244, 22.63], [3.015, 9.728, 19.037], [2.876, 4.52, 16.855], [1.689, 7.992, 20.811], [9.432, 9.747, 22.578], [9.428, 6.251, 22.585], [5.195, 0.619, 16.388], [8.635, 2.735, 19.046], [5.469, 0.994, 22.199], [4.219, 4.501, 20.618], [8.061, 6.247, 21.108], [5.413, 9.913, 18.563], [4.187, 8.106, 18.526], [4.219, 0.994, 20.612], [6.944, 4.496, 20.815], [7.235, 6.307, 16.81], [6.943, 0.995, 20.814], [3.181, 6.223, 18.893], [4.175, 6.254, 22.576], [8.269, 6.422, 18.705], [1.948, 1.937, 14.794], [5.473, 4.496, 22.202], [4.037, 0.964, 18.34], [6.943, 7.996, 20.817], [4.089, 4.263, 18.4], [1.692, 0.994, 20.81], [9.471, 0.995, 20.624], [9.431, 2.745, 22.579], [6.618, 9.746, 22.63], [1.689, 4.498, 20.805], [2.807, 9.743, 21.094], [4.176, 9.746, 22.567], [9.317, 0.916, 18.422], [0.872, 0.372, 15.91], [0.226, 0.994, 22.205], [9.47, 4.498, 20.625], [5.468, 7.995, 22.203], [7.833, 4.359, 17.165], [0.227, 4.494, 22.206], [3.228, 7.864, 16.778], [0.224, 7.992, 22.209], [8.259, 9.685, 18.958], [1.373, 6.24, 22.629], [7.606, 7.934, 13.612], [1.374, 2.747, 22.622], [8.936, 6.34, 15.434], [4.568, 1.426, 14.018], [8.516, 2.072, 15.354], [2.809, 6.245, 21.097], [8.059, 9.746, 21.106], [4.176, 2.746, 22.566], [9.34, 4.581, 18.564], [6.617, 2.745, 22.626], [0.107, 9.97, 17.746], [10.159, 1.756, 16.649], [8.061, 2.745, 21.105], [9.725, 8.066, 18.45], [2.808, 2.747, 21.092], [2.99, 2.656, 18.968], [5.402, 2.759, 18.08], [9.471, 7.992, 20.624], [0.324, 6.402, 19.025], [1.471, 5.995, 17.419], [6.83, 9.633, 17.202], [4.218, 7.994, 20.614], [9.02, 10.24, 11.759], [4.613, 2.218, 12.594], [2.428, 9.93, 14.148], [0.26, 7.485, 16.817], [6.016, 7.63, 17.767], [7.862, 0.874, 17.044], [6.362, 3.576, 17.032], [7.137, 0.778, 14.484], [9.835, 0.948, 14.162], [2.925, 1.201, 13.808], [3.825, 9.482, 15.664], [9.671, 7.838, 15.737], [7.912, 7.03, 11.837], [0.434, 4.275, 17.621], [5.075, 5.21, 15.359], [7.481, 10.18, 11.083], [4.212, 4.299, 14.564]]}, "run_times": ["melt and quench of 2 cells with the learned potential PET-MAD, 64 runs (161 atoms): 4,097 to 6,039 s each on 4 vCPUs (AMD EPYC).", "r²SCAN relaxation, 128 runs (161 atoms): 120 to 942 s each on 16 vCPUs (AMD EPYC, Intel Xeon).", "HSE06 single point, 4 runs (161 atoms): 430 to 622 s each on 16 vCPUs (AMD EPYC)."]}